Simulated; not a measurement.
{"formula": "Zr2Ni7", "space_group": "C2/m", "property": "electric field gradients and quadrupole couplings", "method": {"name": "r²SCAN", "program": "our DFT code", "known_error": "In our tests on 74 crystals, 83 quadrupole couplings of various elements lay typically 10% from the measured ones, and within 25% four times in five, though small ones can be far off."}, "notes": ["The gradients are for atoms at rest. Vzz is the tensor's principal value of largest size. A coupling is the size of eQVzz/h, for the isotope's tabulated quadrupole moment Q (Stone, IAEA, INDC(NDS)-0833, 2021). A site's number counts its element's sites in the structure's order."], "caution": "Some of these results are doubtful; see the notes after them.", "values": {"sites": {"Zr": {"Vzz_1e21_V_per_m2": 4.72, "asymmetry": 0.08, "isotope": "91Zr", "quadrupole_coupling_size_MHz": 20.1, "highest_NQR_line_MHz": 6.02}, "Ni1": {"Vzz_1e21_V_per_m2": -4.19, "asymmetry": 0.53, "Vzz_axis": "along b", "isotope": "61Ni", "quadrupole_coupling_size_MHz": 16.4, "highest_NQR_line_MHz": 8.59}, "Ni2": {"Vzz_1e21_V_per_m2": -3.61, "asymmetry": 0.63, "Vzz_axis": "at 34° to its shortest bond (to Ni)", "isotope": "61Ni", "quadrupole_coupling_size_MHz": 14.1, "highest_NQR_line_MHz": 7.52}, "Ni3": {"Vzz_1e21_V_per_m2": -1.78, "asymmetry": 0.48, "Vzz_axis": "at 30° to its shortest bond (to Ni)", "isotope": "61Ni", "quadrupole_coupling_size_MHz": 6.97, "highest_NQR_line_MHz": 3.61}}}, "structure": {"cell": {"a": 4.648, "b": 8.157, "c": 6.241, "beta": 106.03}, "sites": [["Zr", "4i", 0.3917, 0, 0.7277], ["Ni", "2a", 0, 0, 0], ["Ni", "4e", 0.25, 0.25, 0], ["Ni", "8j", 0.1269, 0.1663, 0.3434]], "relaxed_in": "r²SCAN", "starting_structure": "a calculated one from the Materials Project"}, "ground_state": {"method": "r²SCAN", "program": "our DFT code", "energy_above_hull_meV_per_atom": 0, "magnetic_order": "none"}, "notes_on_the_results": {"notes": ["By Löwdin's projections, Ni1's d orbitals hold 8.84 electrons, and dxy + dx²−y² − (dxz + dyz)/2 − dz² is 0.00, with z along the axis of Vzz; Ni2's d orbitals hold 8.85 electrons, and dxy + dx²−y² − (dxz + dyz)/2 − dz² is +0.02, with z along the axis of Vzz; Ni3's d orbitals hold 8.85 electrons, and dxy + dx²−y² − (dxz + dyz)/2 − dz² is −0.03, with z along the axis of Vzz. These counts move charge from anions to cations, so they compare only between sites with like neighbours, and to about 0.03 electron. A positive imbalance makes Vzz more positive, but uneven p orbitals, which aren't counted, often outweigh it.", "The gradient at Ni1, Ni2 and Ni3 is less sure than the known error says. In our repeats of gradients over 0.3 × 10²¹ V/m² that passed our other checks, our DFT code's and VASP's sizes differed by over a quarter at 17 of 48 sites of Ni and 12 of 44 of Ir, against 4% of all others.", "At Zr, a coarser mesh of k-points may change the gradient by up to a quarter, or by 0.04 × 10²¹ V/m² where it is small."]}, "run_times": {"this_property": ["Our DFT code, r²SCAN single point with electric field gradients, 2 runs (9 atoms): 33 s (1,728 k-points) and 48 s (3,600 k-points) on 16 vCPUs (AMD EPYC).", "Our DFT code, r²SCAN single point (9 atoms, 756 k-points): 22 s on 16 vCPUs (AMD EPYC).", "Together these used 27 vCPU-minutes."]}}